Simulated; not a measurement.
{"formula": "Ca3Ir4Si4", "space_group": "I-43m", "property": "optical response and colour of a metal", "method": {"name": "r²SCAN", "program": "dft", "known_error": "In our tests on 21 metals, its reflectance near 633 nm missed the measured one by 4 percentage points in the median, but by 19 to 28 in copper, TiN and AuAl₂, and in an earlier test by 38 in VN."}, "notes": ["The spectrum is that of independent particles, without local fields or spin–orbit coupling. The free electrons' damping isn't calculated, but taken as 0.1 eV. The transitions between bands are smeared by 0.1 eV, and their lifetimes, which would smooth peaks and dips, are left out.", "A reflectance is a flat surface's at normal incidence, and the colour is that of its mirror reflection in daylight. They and ε are means over polarisations. The film is free-standing and has that mean ε, and the sunlight is AM1.5G. The sphere is far smaller than the wavelength, and a value for a range is a mean over photon energy. The dip is the lowest clear local minimum from 390 to 750 nm, and its place is only rough.", "The lowest plasmon is taken as the first energy at which ε₁ rises through zero with an ε₂ under 2, or under 5 if that zero is sharp. The strongest peak of energy loss can lie far higher. Over 8 eV ε₁ often grazes zero, so the plasmon can be many eV wide, and another zero could have counted. Its energy hasn't been tested against measurement."], "structure": {"cell": {"a": 7.421}, "sites": [["Ca", "6b", 0, 0.5, 0.5], ["Ir", "8c", 0.139, 0.139, 0.139], ["Si", "8c", 0.3167, 0.3167, 0.3167]], "relaxed_in": "r²SCAN", "starting_structure": "a measured one from the Crystallography Open Database"}, "values": {"unscreened_plasma_energy_of_free_electrons_eV": 2.25, "lowest_plasmon_eV": 17.47, "interband_onset_eV": null, "reflectance_percent": {"450 nm": 38, "550 nm": 34, "633 nm": 42, "650 nm": 45}, "permittivity_at_633_nm": {"ε1": -0.8, "ε2": 8.9}, "dip_in_reflectance": {"wavelength_nm": 420, "reflectance_percent": 31}, "interband_ε2": {"0.5 eV": 95, "0.75 eV": 34, "1 eV": 19, "1.25 eV": 24, "1.5 eV": 19, "2 eV": 8.5, "3 eV": 7.4, "5 eV": 10}, "plasmonic_quality_−ε1/ε2_at_633_nm": 0.09, "colour_CIELAB": {"L*": 66, "a*": 6, "b*": 0, "C*": 6}, "sunlight_absorbed_by_an_opaque_piece_percent": 51, "daylight_through_a_10_nm_film_percent": 45, "absorption_of_a_small_sphere_in_water_um2_per_um3": {"400 to 700 nm": 20, "700 to 1350 nm": 7.7}, "mean_interband_ε2_from_800_to_2500_nm": 33}, "ground_state": {"method": "r²SCAN", "program": "dft", "energy_above_hull_meV_per_atom": 0, "magnetic_order": "none"}, "notes_on_the_results": {"notes": ["The mean ε₁ first rises through zero at 0.22 eV, but with an ε₂ of 121 that is too damped to count as a plasmon. The lowest zero that is sharp, or has little loss, is the plasmon at 17.47 eV.", "Up to 8 eV, the mean ε₂ of the transitions between bands has local peaks of 28 at 1.4 eV and 11 at 4.9 eV. It is already over 1 at 0.3 eV, the lowest energy that is looked at, so no onset is given. A clear window, in which it stays under 1 just above the plasmon, is looked for only where the plasmon lies under 5 eV.", "Between 0.5 and 5 eV, a small sphere of it in water absorbs with its most prominent peak at 2.84 eV, where its cross-section for each volume is 25 μm² per μm³ and ε is 2.2 + 7.9i. By 5 eV that cross-section has risen further, to 44. The sphere's plasmon needs ε₁ near −3.5 and a small ε₂."]}, "run_times": {"this_property": ["r²SCAN single point with independent-particle optics (11 atoms, 7×7×7 k-mesh, 95 empty bands): 3.9 min on 4 vCPUs (AMD EPYC)."]}}